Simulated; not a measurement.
{"formula": "Tl2SnClF5", "space_group": "I4mm", "property": "relaxed structure and formation energy", "method": {"name": "r²SCAN+rVV10", "program": "our DFT code", "known_error": "On layered crystals in our tests, it missed measured formation enthalpies by 0.08 eV per atom and volumes by 1.9% on average; but in 131 F-rich crystals, r²SCAN+rVV10, mostly without a U, made every volume smaller than the measured one, by 6% on average. Its competing phases and elements may have used any of our builds. Put on one zero, their energies agreed within 0.13 meV per atom in nine of ten, but about one magnetic run in fifty ended in another state."}, "notes": ["A learned potential took the relaxation's first steps, and DFT finished it. No distortion of lower symmetry was looked for, except any that an order of spins or orbitals brings, so the crystal may be unstable against one.", "The values with spin–orbit coupling rest on a further run, with no atom moved. All the others leave it out. In our tests on six compounds, our DFT code and VASP differed by 0.01 eV per atom on average in the coupling's effect on the formation energy.", "The hull is built from a list of measured and predicted phases of these elements, in the same method. Most of those were relaxed by a learned potential and then loosely by DFT, which in a few left the potential's cell as it was.", "Without spin–orbit coupling, which lowers free atoms of Tl, Pb, Bi and Po, the cohesive energy is too high.", "A label such as F1 counts that element's sites, in the structure's order.", "Our list of phases has no other structure of this formula, so none was compared.", "Without spin–orbit coupling, the gap in r²SCAN+rVV10 of a halide of Tl or Pb is typically about 10% too narrow.", "With spin–orbit coupling a gap in r²SCAN+rVV10 is usually too narrow, so it needn't be nearer the real one than the gap without."], "structure": {"cell": {"a": 6.462, "c": 8.181}, "sites": [["Tl", "4b", 0, 0.5, 0], ["Sn", "2a", 0, 0, 0.2463], ["Cl", "2a", 0, 0, 0.9527], ["F", "2a", 0, 0, 0.4858], ["F", "8c", 0.2166, 0.2166, 0.2466]], "relaxed_in": "r²SCAN+rVV10", "before_relaxation": {"source": "a calculated one from the Alexandria database", "space_group": "I4mm", "cell": {"a": 6.639, "c": 8.806}, "sites": [["Tl", "4b", 0, 0.5, 0], ["Sn", "2a", 0, 0, 0.2255], ["Cl", "2a", 0, 0, 0.9483], ["F", "2a", 0, 0, 0.4518], ["F", "8c", 0.2145, 0.2145, 0.2231]]}}, "values": {"formation_energy_eV_per_atom": -2.25, "energy_above_hull_meV_per_atom": 46, "cohesive_energy_eV_per_atom": 3.8, "band_gap_eV": 4.22, "gap_is_direct": false, "least_direct_gap_eV": 4.44, "density_g_per_cm3": 6.4, "volume_Å3_per_atom": 18.98, "magnetic_order": "none", "formation_energy_with_spin_orbit_eV_per_atom": -2.202, "band_gap_with_spin_orbit_eV": 4.01, "least_direct_gap_with_spin_orbit_eV": 4.26, "dimensions_of_bonding": 3, "is_polar": true, "nearest_neighbours_Å": {"Sn–F": 1.96, "Sn–Cl": 2.4, "Tl–F": 3.06}, "neighbours": {"Tl": "10 F (4 at 3.06, 4 at 3.10 and 2 at 3.23 Å) and 2 Cl at 3.25 Å", "Sn": "5 F (1 at 1.96 and 4 at 1.98 Å) and 1 Cl at 2.40 Å [SnF₅Cl octahedron]", "Cl": "1 Sn at 2.40 Å and 4 Tl at 3.25 Å", "F1": "1 Sn at 1.96 Å and 4 Tl at 3.23 Å", "F2": "1 Sn at 1.98 Å and 4 Tl (2 at 3.06 and 2 at 3.10 Å)"}, "shortest_distances_of_other_pairs_Å": {"Tl–Sn": 3.81}, "lowest_mixture_of_other_formulas": [{"formula": "Tl2SnF6", "space_group": "P-3m1", "share_of_atoms": 0.833, "formation_energy_eV_per_atom": -2.493, "structure_is_from": "the Materials Project"}, {"formula": "Tl2SnCl6", "space_group": "Fm-3m", "share_of_atoms": 0.167, "formation_energy_eV_per_atom": -1.31, "structure_is_from": "the Materials Project"}], "energy_above_that_mixture_meV_per_atom": 46}, "notes_on_the_results": {"notes": ["Through its 2 Cl and 10 F, Tl shares faces with 6 Tl and 4 Sn, and corners with 12 Tl. Through its 1 Cl and 5 F, Sn shares faces with 8 Tl.", "The crystal's strongest bonds, judged by their lengths, formed layers before its relaxation, and now form a three-dimensional network. A bond that joins them, Tl–F, has shortened from 3.40 to 3.10 Å.", "The formation energy is relative to hcp Tl, grey Sn, Cl₂ molecules and F₂ molecules.", "No moments survive from a start with parallel spins.", "The band gap is indirect, from the zone-boundary point k = (0.5, 0.5, 0) to the zone-boundary point k = (0, 0, 1). The least direct gap lies at the zone-boundary point k = (0.5, 0.5, 0). Here k is in the reciprocal axes of the conventional cell."]}, "run_times": {"relaxation_and_ground_state": ["The learned potential PET-MAD, first guess at the structure, which DFT may not use (9 atoms): 13 s on 4 vCPUs (AMD EPYC).", "Our DFT code, r²SCAN+rVV10 single point, 2 runs (9 atoms): 5 s (45 k-points) and 17 s (75 k-points, spin-polarised) on 4 vCPUs (Intel Xeon).", "Our DFT code, r²SCAN+rVV10 relaxation (9 atoms, 75 k-points, 8 steps): 16 s on 4 vCPUs (Intel Xeon).", "Our DFT code, r²SCAN+rVV10 relaxation (9 atoms, 6×6×6 k-mesh, 2 steps): 5 s on 16 vCPUs (AMD EPYC).", "Our DFT code, r²SCAN+rVV10 single point with band energies, 3 runs (9 atoms, 75 k-points): from 10 s (bands at 25 k-points) to 15 s (bands at 59 k-points) on 4 vCPUs (Intel Xeon), summing to 39 s.", "Our DFT code, r²SCAN+rVV10+SOC single point with band energies, 2 runs (9 atoms, 45 k-points): 8 s (bands at 9 k-points) and 16 s (with a search for the band edges over many further k-points) on 16 vCPUs (Intel Xeon).", "Together these used 14 vCPU-minutes."]}}